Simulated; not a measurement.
{"formula": "HfZrIn2", "space_group": "P4/mmm", "property": "Bader charges", "method": {"name": "r²SCAN, with Bader's analysis of the density", "program": "our DFT code", "known_error": "In our tests on over 100 crystals, our DFT code's and VASP's mean charges of an element differed by 0.01 e in the median, and by about 0.3 e at most, in perchlorates, where our DFT code's match a calculation with all the electrons."}, "notes": ["A Bader charge is not an oxidation state: in a salt it's usually smaller, and in an alloy it also counts how the atoms share the space.", "Our own script averages the atoms' charges, and gives any maximum of the density on a bond between two like atoms of a non-metal or metalloid to those atoms.", "Electrons between the atoms, as in an electride, count as an atom's unless the density has a maximum there.", "The values leave out spin–orbit coupling."], "structure": {"cell": {"a": 4.414, "c": 4.441}, "sites": [["Hf", "1a", 0, 0, 0], ["Zr", "1c", 0.5, 0.5, 0], ["In", "2e", 0, 0.5, 0.5]], "relaxed_in": "r²SCAN", "starting_structure": "a calculated one from the Alexandria database"}, "values": {"mean_charges_e": {"Hf": 0.79, "Zr": 0.87, "In": -0.83}, "mean_basin_volumes_Å3": {"Hf": 18.9, "Zr": 18.0, "In": 24.8}}, "ground_state": {"method": "r²SCAN", "program": "our DFT code", "energy_above_hull_meV_per_atom": 1, "magnetic_order": "none"}, "run_times": {"this_property": ["Our DFT code, r²SCAN single point with Bader charges (4 atoms, 2,420 k-points): 25 s on 4 vCPUs (AMD EPYC)."]}}